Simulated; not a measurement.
{"formula": "CsSb2", "space_group": "C2/m", "property": "band gap", "method": {"name": "HSE06, without phonons or spin–orbit coupling, but for the values that name the coupling", "program": "dft", "known_error": "In our tests on 150 semiconductors to which it gave 1 to 4 eV, HSE06 missed the measured gap by 0.3 eV on average, and was up to about 1 eV too narrow in ionic ones."}, "notes": ["The change that spin–orbit coupling makes to the gap is from HSE06 made self-consistent with it.", "In our tests on 16 gaps under 4 eV, HSE06 with the coupling was 0.2 eV narrower than measured on average, and it can be 1 eV narrower in an ionic crystal.", "Coordinates of k are in the reciprocal axes of the conventional cell."], "structure": {"cell": {"a": 14.588, "b": 4.182, "c": 8.795, "beta": 105.86}, "sites": [["Cs", "4i", 0.1655, 0, 0.2022], ["Sb", "4i", 0.0924, 0, 0.61], ["Sb", "4i", 0.4352, 0, 0.1895]], "relaxed_in": "r²SCAN+rVV10", "starting_structure": "a calculated one from the Alexandria database"}, "values": {"band_gap_eV": 1.13, "gap_type": "indirect", "valence_top_at": "zone-boundary point k = (1, 0, 0)", "conduction_bottom_at": "zone-boundary point k = (0, 0, 0.5)", "least_direct_gap_eV": 1.26, "least_direct_gap_at": "zone-boundary point k = (1, 0, 0)", "band_gap_with_spin_orbit_eV": 1.07, "least_direct_gap_with_spin_orbit_eV": 1.21}, "ground_state": {"method": "r²SCAN+rVV10", "program": "dft", "energy_above_hull_meV_per_atom": 0, "band_gap_eV": 0.84, "band_gap_with_spin_orbit_eV": 0.8, "magnetic_order": "none"}, "run_times": {"this_property": ["HSE06 single point with band energies, 2 runs (6 atoms): 9 s (16 k-points, bands at 1 k-point) and 35 s (60 k-points, bands at 6 k-points) on 16 vCPUs (Intel Xeon).", "HSE06+SOC single point with band energies (6 atoms, 16 k-points, bands at 1 k-point): 50 s on 16 vCPUs (Intel Xeon).", "Together these used 25 vCPU-minutes."]}}